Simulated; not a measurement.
{"formula": "ZnRhF5", "space_group": "C2/c", "property": "point defect", "of": {"defect": "Al on Zn's site"}, "method": {"name": "r²SCAN supercell at one k-point, searched from several starting structures in PBEsol, corrected for its size, and set against HSE06's band edges", "program": "VASP 6.6.1, with our DFT code for the band edges and the permittivity, and pydefect 0.10.1 for the correction"}, "notes": ["Charges from +1 to −1 were calculated, in a supercell of 70 atoms whose images lie 9.7 Å apart. There, at one mean-value k-point, away from Γ, VASP relaxed eleven defect structures with PBEsol, and then, with r²SCAN, the best at each charge that the defect held. A relaxation stops, often at its first step in the second functional, once it is predicted to gain under 4 meV more in the first or 8 meV in the second, and that gain is counted. One that runs out of steps may have up to 50 meV left. The size correction (after Kumagai and Oba) uses a static permittivity of 5.1 to 12.5 by axis.", "Only the nearest neighbours are listed, so longer bonds may be left out. In such a compound of Rh, HSE06's gap may be too wide as well as too narrow, and the levels' depths err with it. The edges' error also passes into the formation energies of charged states, and of those with a shallow or localised carrier.", "The remaining notes are on the crystal's structure and ground state.", "In our tests on compounds of Rh, Ir, Pd, Pt or Au with oxygen or a halogen, the gap in r²SCAN was typically 30 to 50% narrower than HSE06's, which may itself be too wide."], "caution": "Some of these results are doubtful; see the notes after them.", "values": {"host_band_gap_eV": 3.23, "stable_charges": [1, 0], "further_charges_may_be_stable": true, "transition_levels": [{"charges": "+1/0", "above_valence_band_eV": 1.98, "below_conduction_band_eV": 1.25, "kind": "electron localised at the defect"}], "formation_energy_with_fermi_level_at_valence_band_top_eV": {"+1": -0.71, "0": 1.27}, "formation_energy_with_fermi_level_in_mid_gap_eV": 0.91, "growth_for_these_energies": {"favours_the_defect": "most", "chemical_potentials_from_elements_at_0_K_eV": {"Al": -8.23, "Zn": -2.94}, "in_equilibrium_with": ["the phases into which the crystal would decompose, in its place", "elemental Rh", "solid RhF₃ from the Materials Project", "solid ZnF₂ from the Materials Project", "solid AlF₃ from the Materials Project"]}, "unpaired_electrons": {"+1": 0, "0": 1}, "capture_of_a_carrier": {"charge_before": 0, "captures": "hole", "zero_phonon_line_eV": 1.98, "relaxation_energy_eV": 0.86, "mean_phonon_energy_meV": 42, "huang_rhys_factor": 20.3, "classical_barrier_to_nonradiative_capture_eV": 0.37, "emission_peak_if_radiative_eV": 1.12, "emission_width_at_300_K_eV": 0.55}}, "structure": {"cell": {"a": 8.333, "b": 6.293, "c": 7.351, "beta": 114.21}, "sites": [["Zn", "4e", 0, 0.4811, 0.25], ["Rh", "4a", 0, 0, 0], ["F", "4e", 0, 0.1179, 0.25], ["F", "8f", -0.035, 0.3059, 0.5337], ["F", "8f", 0.2482, 0.5662, 0.8546]], "relaxed_in": "r²SCAN", "starting_structure": "a calculated one from the Alexandria database"}, "ground_state": {"method": "r²SCAN", "program": "our DFT code", "energy_above_hull_meV_per_atom": 71, "magnetic_order": "none"}, "notes_on_the_results": {"notes": ["Aligned by the mean electrostatic potential, HSE06's valence-band top lies 1.28 eV below r²SCAN's, and its conduction-band bottom 0.65 eV above r²SCAN's, whose gap is 1.29 eV with the supercell's settings. Unless it is said below, a deep level stays put while those edges move, so its depth changes by that edge's shift.", "At the level (+1/0) the electron is localised on a single Rh (one with 6 F neighbours). Its energy is taken from the orbital that it fills, in the distorted cell with that orbital empty, since r²SCAN would spread it out, and moves with the conduction-band bottom from r²SCAN to HSE06. It isn't known whether the defect can turn negative, since no starting structure put a second electron into the first one's distortion.", "At a charge of +1, it has 6 F at 1.75 to 2.24 Å, where Zn had 5 F at 1.91 to 2.29 Å. At a charge of 0 the defect has the localised electron. 69% of its orbital is on one Rh, with 7% on one F nearby. The Rh's 6 bonds to F, of 1.96 to 2.04 Å, lengthen by between 0.02 and 0.21 Å.", "These energies put the crystal 71 meV per atom above its competing phases of other formulas, so it is taken as level with them, which narrows the chemical potentials' range or fixes them.", "At a charge of 0 the defect can capture a hole from the valence-band top, which frees 1.98 eV. The atoms then move, by 3.4 amu^½ Å in mass-weighted distance, and give 0.86 eV to phonons, so the emission peaks at 1.12 eV. Of that relaxation, 0.32 eV is the correction for the cell's size, mostly for the ions' polarisation beyond it. The motion and its forces are only those within the cell. By the forces that set off that motion, the phonons' mean energy is 42 meV, and so the Huang–Rhys factor is 20. That makes the band 0.45 eV wide at half its height in the cold, and 0.55 eV at 300 K. The two states' parabolas cross 0.37 eV up, which is the classical barrier to capture without light. Any error in HSE06's gap passes into these energies. Stiff modes rule the phonons' mean energy, so the Huang–Rhys factor is a lower bound. The hole is taken from its band's edge, though by this method it first traps itself in this crystal, by 0.76 eV, which would lower the zero-phonon line by as much. In our tests in GaN, this method's emission peaks were 0.15 to 0.9 eV too low.", "At a charge of −1 the extra electrons spread widely from each of the search's usual starting structures that settled in PBEsol, whose conduction band lies too low. So four distorted starting structures were relaxed again at a k-point where that band lies 0.23 eV higher. None gave a settled structure with those electrons localised in the gap. A DX centre isn't ruled out.", "By this method an electron also traps itself in the perfect crystal, by 0.61 eV, so no more than the rest of its depth binds it to the defect.", "F₂ is taken as no richer than at 1000 K and 1 bar, and all else is at 0 K. With the Fermi level less than 0.71 eV above the valence-band top its energy is below zero, so it would form until it had pushed the Fermi level back. No growth is in equilibrium with so unstable a crystal. Its own atoms' chemical potentials are on average 0.07 eV higher than those that are used, and one element's may be many times that, which would shift the formation energies, but not the levels.", "The remaining notes are on the crystal's structure and ground state.", "The crystal's relaxation moved far from the starting structure."], "on_the_method": {"known_error": "Twenty donors' levels were 0.15 eV from measured ones on average, but the seven deeper than 0.1 eV were 0.4 off and the worst 1.4; formation energies were 0.5 eV off for Schottky and Frenkel pairs, nearly all in halides, and a like calculation of neutral oxygen vacancies was 0.8 eV off."}}, "run_times": {"this_property": ["Our DFT code, r²SCAN single point (14 atoms, 63 k-points): 5 s on 4 vCPUs (AMD EPYC).", "Our DFT code, HSE06 single point with band energies (14 atoms, 98 k-points, bands at 2 k-points): 72 s on 16 vCPUs (Intel Xeon).", "Our DFT code, r²SCAN single point with band energies (14 atoms, 128 k-points, bands at 4 k-points): 7 s on 4 vCPUs (AMD EPYC).", "Our DFT code, r²SCAN DFPT Γ-point phonons, permittivity and Born charges with their ground state (14 atoms, 147 k-points, further k-points of its own for the field's response): 86 s on 16 vCPUs (Intel Xeon).", "pydefect, finite-size charge corrections, 23 runs: 2 to 4 s each on 4 vCPUs, summing to 59 s.", "Its runs, timed or not, include those on the perfect crystal, and any on an element, but not those behind its hull of competing phases."]}}